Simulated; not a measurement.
{"formula": "Ca4Pd3Ag", "space_group": "Pmm2", "property": "relaxed structure and formation energy", "method": {"name": "r²SCAN", "program": "dft", "known_error": "On alloys and other crystals with few anions or none in our tests, it missed measured formation enthalpies by 0.05 eV per atom and volumes by 1.5% on average. Its competing phases and elements may have used any of our builds. Put on one zero, their energies agreed within 0.13 meV per atom in nine of ten, but about one magnetic run in fifty ended in another state."}, "notes": ["A learned potential took the relaxation's first steps, and DFT finished it. No distortion of lower symmetry was looked for, except any that an order of spins or orbitals brings, so the crystal may be unstable against one.", "The hull is built from a list of measured and predicted phases of these elements, in the same method. Most of those were relaxed by a learned potential and then loosely by DFT, which in a few left the potential's cell as it was.", "In our tests the cohesive energies of 22 transition metals missed by 0.4 eV per atom on average, and a compound carries its elements' errors in proportion.", "The states at the Fermi level are averaged over about 0.1 eV.", "A label such as Ca1 counts that element's sites, in the structure's order.", "The formation energy is relative to fcc Ca, fcc Pd (ferromagnetic in r²SCAN, unlike the real metal; the moments lower that metal by about 10 meV per Pd atom) and fcc Ag."], "values": {"formation_energy_eV_per_atom": -0.591, "energy_above_hull_meV_per_atom": 6, "cohesive_energy_eV_per_atom": 3.53, "band_gap_eV": 0.0, "states_at_fermi_level_per_eV_per_atom": 0.34, "unenhanced_sommerfeld_coefficient_mJ_per_K2_per_mol_of_atoms": 0.79, "density_g_per_cm3": 5.07, "volume_Å3_per_atom": 24.03, "magnetic_order": "none", "dimensions_of_bonding": 3, "is_polar": true, "nearest_neighbours_Å": {"Pd–Ag": 2.75, "Pd–Pd": 2.78, "Ca–Pd": 2.98}, "neighbours": {"Ca1": "3 Pd (1 at 3.03 and 2 at 3.12 Å), 4 Ag at 3.08 Å and 8 Ca (4 at 3.86, 2 at 3.90 and 2 at 3.97 Å)", "Ca2": "5 Pd (1 at 2.98 and 4 at 3.08 Å), 2 Ag at 3.14 Å and 4 Ca at 3.78 Å", "Ca3": "7 Pd (4 at 3.05, 2 at 3.07 and 1 at 3.12 Å) and 6 Ca (2 at 3.66 and 4 at 3.78 Å)", "Ca4": "6 Pd (2 at 3.01 and 4 at 3.03 Å), 1 Ag at 3.23 Å and 8 Ca (2 at 3.66, 4 at 3.86 and 2 at 3.97 Å)", "Pd1 and Pd2": "2 Pd at 2.78 Å and 7 Ca at 2.98 to 3.07 Å", "Pd3": "2 Ag at 2.75 Å (107° apart) and 7 Ca (4 at 3.08 and 3 at 3.12 Å)", "Ag": "2 Pd at 2.75 Å (107° apart) and 7 Ca (4 at 3.08, 2 at 3.14 and 1 at 3.23 Å)"}, "shortest_distances_of_other_pairs_Å": {"Ag–Ag": 3.97}, "lowest_mixture_of_other_formulas": [{"formula": "Ca3Pd2", "space_group": "R-3", "share_of_atoms": 0.417, "formation_energy_eV_per_atom": -0.621, "structure_is_from": "the Materials Project"}, {"formula": "Ca2Pd2Ag", "space_group": "Immm", "share_of_atoms": 0.417, "formation_energy_eV_per_atom": -0.609, "structure_is_from": "the Materials Project"}, {"formula": "Ca2PdAg", "space_group": "P2_1/m", "share_of_atoms": 0.167, "formation_energy_eV_per_atom": -0.508, "structure_is_from": "Alexandria"}], "energy_above_that_mixture_meV_per_atom": 6}, "structure": {"cell": {"a": 3.972, "b": 4.441, "c": 10.898}, "sites": [["Ca", "1a", 0, 0, 0], ["Ca", "1b", 0, 0.5, 0.2941], ["Ca", "1c", 0.5, 0, 0.5074], ["Ca", "1d", 0.5, 0.5, 0.7749], ["Pd", "1a", 0, 0, 0.7216], ["Pd", "1b", 0, 0.5, 0.5675], ["Pd", "1c", 0.5, 0, 0.2208], ["Ag", "1d", 0.5, 0.5, 0.0712]], "relaxed_in": "r²SCAN", "before_relaxation": {"source": "a guess, made by putting other elements into a known structure and scaling its cell", "space_group": "Pmm2", "cell": {"a": 4.035, "b": 4.399, "c": 11.013}, "sites": [["Ca", "1a", 0, 0, 0], ["Ca", "1b", 0, 0.5, 0.2865], ["Ca", "1c", 0.5, 0, 0.5026], ["Ca", "1d", 0.5, 0.5, 0.7779], ["Pd", "1a", 0, 0, 0.7226], ["Pd", "1b", 0, 0.5, 0.5626], ["Pd", "1c", 0.5, 0, 0.207], ["Ag", "1d", 0.5, 0.5, 0.076]]}}, "notes_on_the_results": {"notes": ["Another structure of this formula, one from Alexandria in space group P4/mmm, lies 18 meV per atom above the crystal.", "No lower state came from starting with parallel spins."]}, "run_times": {"relaxation_and_ground_state": ["The learned potential PET-MAD, first guess at the structure, which DFT may not use (8 atoms): 12 s on 4 vCPUs (AMD EPYC).", "r²SCAN single point, 5 runs (8 atoms): from 20 s (168 k-points, light settings) to 45 s (60 k-points, spin-polarised) on 4 vCPUs (Intel Xeon), summing to 2.9 min.", "r²SCAN relaxation (8 atoms, 210 k-points, 4 steps): 14 s on 16 vCPUs (Intel Xeon).", "r²SCAN single point with band energies (8 atoms, 240 k-points, bands at 225 k-points): 20 s on 16 vCPUs (Intel Xeon).", "Together these used 22 vCPU-minutes."]}}